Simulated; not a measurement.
{"subject": "A step of wet etching: the Si–N bond of SiF₃–N(SiH₃)₂, attacked in water by HF with H₃O⁺, with 3 further water molecules", "context": "The cluster is a free molecule that stands for one site of silicon nitride, with no lattice to hold it. The etchant is met in acidified HF. Clusters and etchants are crossed systematically, so this needn't be a workable etch, and one step's rate isn't a film's etch rate.", "cluster_smiles": "F[Si:1](F)(F)[N:2]([SiH3])[SiH3]", "etchant_smiles": "[FH:3].[OH3+]", "numbered_atoms": "1 is the centre, 2 leaves it, and 3 or an atom like it attacks. Protons on N, O, S and halogens are free to move, so the names are of the starting forms.", "total_charge": 1, "method": {"search": "A learned potential (OrbMol-v2), with a correction for the solvent that we fitted to DFT, searched at random for the complexes, intermediates and saddles, with protons passing directly or by way of the other molecules. It kept only paths on which the named etchant breaks the named bond, though a water may bind the centre too, and which leave the cluster's other bonds whole. So an attack by another of the molecules, on another bond or on a capping group may be faster. Most of that search ran on a quicker network that we taught to copy the potential, which then refined the lowest. All structures are closed shells, so no path by way of radicals, or of the solid's own electrons and holes, was searched.", "structures_and_vibrations": "B3LYP-D4 in PySCF, in a C-PCM continuum of water with SMD's radii (but at least 2 Å for metals), then converged the lowest candidates, followed each saddle downhill to both its ends by relaxations in short steps, and gave the vibrations, by differences of its forces. Its basis is def2-SVP on H to F, and def2-TZVP on heavier atoms without the main groups' f functions, with diffuse functions on N, chalcogens and halogens. Every structure, vibration and energy here is from DFT or beyond. ", "energies": "Final energies are single points by PySCF, in the def2-TZVPD basis with density fitting, in SMD's continuum of water at 25 °C, with SMD18's radii for Br and I and at least 2 Å for each metal. Elements past Kr have def2's scalar-relativistic core potentials, and there is no other relativity, no spin–orbit coupling and no counterpoise correction. The second continuum is C-PCM, with 1.2 times the van der Waals radii (1.32 Å for H, and at least 2.4 Å for metals) and no surface tensions. The values in a vacuum are on the same structures. There most ions with two or more negative charges don't bind their last electrons, which only the basis holds in. CCSD(T) is a composite estimate of its basis limit in a vacuum, with ωB97M-V's solvation energy added: Hartree–Fock in quadruple zeta, MP2's correlation extrapolated from triple and quadruple zeta (both by PySCF), and Psi4's DLPNO-CCSD(T) less its local MP2 in triple zeta, with its normal cut-offs, but for a tight one on pairs and looser ones on triples. The bases are jun-cc-pV(n+d)Z for H, B to F and Al to Cl, cc-pwCVnZ for the d block, and aug-cc-pwCVnZ less its highest diffuse shell for the heavier p block, with core potentials from Cu on. The d block's outer cores and the heavier p block's d shells are correlated, and other cores are frozen. On 14 small reactions of ours, the local approximation was 0.014 eV (0.6% of their mean size) from canonical CCSD(T) on average, and at most 0.04 eV (3%), and bound every complex a little too weakly.", "charges_and_bond_orders": "Charges, Wiberg's bond orders (both in intrinsic atomic orbitals) and frontier levels are ωB97M-V's in SMD. Atoms are numbered by their lines in that point's own structure, and angles are in degrees.", "free_energies": "A free energy adds to each method's energy the zero-point and thermal terms of a rigid rotor and harmonic oscillator, with Grimme's free-rotor entropy for soft modes, at 1 mol/L. Each state is the lowest arrangement that was found for it, with no symmetry number or entropy of conformers, so values are for one bond. Changes of conformer and of hydrogen bonds, the moves of protons away from an intermediate's centre or within the reactants' and products' complexes, and a metal's uptake of water are all taken to be fast.", "barriers_and_rates": "The barrier is the largest rise in free energy along the path, from the separate reactants, their complex, or any intermediate that is reached before that rise's top. B3LYP-D4, with estimated thermal terms, judges which minima off the path are so reached. But where such a minimum seemed deep enough to raise the barrier, and its way in lay within about 30 kJ/mol of that top, ωB97M-V at 25 °C settles it for all methods. Every method's barrier is along the path that is lowest by ωB97M-V, which needn't be its own lowest. Rates are Eyring's, with no tunnelling or recrossing. The continuum is that of pure water at 25 °C at every temperature, which is a rough stand-in for a hot or concentrated bath, and its own entropy is counted in the energy. Bringing molecules together costs a gas's entropy here, so a barrier from the separate reactants probably grows too fast with temperature, by roughly 15 kJ/mol in 100 K, and these rates give no reliable activation energy."}, "known_errors": "These calculations missed their check against measurements, in every method. On 31 measured rates of molecules in water, ωB97M-V's barriers are 13 kJ/mol (17%) off on average, which is over a hundredfold in rate. It orders 49 of 53 clearly different pairs of molecules' rates rightly, but its differences are about as far off as the measured ones are large. Against 19 etch rates of Si, Ge and their compounds, each taken as one site's barrier, it's 27 kJ/mol (30%) off, and orders only 16 of 21 clear pairs rightly, so it doesn't predict selectivities. Its 22 activation energies are 30 kJ/mol (51%) too low on average. No molecule tested an oxidation, fluoride's attack on Si, or any bond of Si or Ge but Si–O, and nothing tested HfO₂, ZrO₂, a low-k film or any III–V compound but AlN. For Si–N bonds, ωB97M-V's barriers are 38 kJ/mol (40%) too low on average against six etch rates of silicon nitride, and they wrongly make it faster than silica in dilute HF. In our own tests, three new searches in place of the one, with an earlier and less thorough way of following them up, moved 102 barriers by 4 kJ/mol (6%) on average, 13 of them by over 10, and by at most 26. Converging and vibrating the structures again in a triple-zeta basis on every atom moved 21 smaller cases' barriers by 1.2 kJ/mol (1.4%) on average, and by at most 4. The forces leave out the grid's response. Adding it, on a finer grid, moved 34 structures' free energies by 0.3 kJ/mol on average (0.4% of a typical barrier), and by at most 3.", "separate_reactants": {"about": "The zero of every level is the cluster alone at 1 mol/L, and the etchant together with its waters at 1 mol/L, each in the continuum. That leaves out the coming together of HF and H₃O⁺ from a dilute bath, whose free energy is +21 kJ/mol by ωB97M-V at 1 mol/L, from three waters round each.", "cluster": {"centre": "Si2", "centre's_charge": 2.08, "centre's_neighbours": [{"atoms": "Si2–N5", "group": "N(Si)(Si), which leaves", "length_ang": 1.675, "bond_order": 0.83, "charge": -1.36, "hydrogen_bonds_accepted": 0}, {"atoms": "Si2–F1", "group": "F", "length_ang": 1.591, "bond_order": 0.66, "charge": -0.56, "hydrogen_bonds_accepted": 0, "angle_from_the_leaving_atom": 114}, {"atoms": "Si2–F3", "group": "F", "length_ang": 1.592, "bond_order": 0.65, "charge": -0.56, "hydrogen_bonds_accepted": 0, "angle_from_the_leaving_atom": 110}, {"atoms": "Si2–F4", "group": "F", "length_ang": 1.592, "bond_order": 0.66, "charge": -0.56, "hydrogen_bonds_accepted": 0, "angle_from_the_leaving_atom": 114}], "highest_filled_eV": -10.519, "lowest_empty_eV": 0.73}, "etchant_with_its_waters": {"molecules": "HF + H₃O⁺ + 3 H₂O", "highest_filled_eV": -12.274, "imaginary_modes_counted_as_real_per_cm": ["30i"]}}, "mechanism": "associative: the centre takes a new group, and the bond breaks afterwards", "lowest_path_found": [{"point": "the reactants' complex", "molecules": "Si₃H₆NF₃ + HF + H₃O⁺ + 3 H₂O", "free_energy_at_25_C_kJ_per_mol": {"ωB97M-V": 31.3, "PBE0-D3(BJ)": 37.2, "r²SCAN-D4": 32.5, "LC-ωPBE-D3(BJ)": 35.6, "CCSD(T)": 34.8, "ωB97M-V in C-PCM": 41.3}, "energy_without_thermal_terms_by_ωB97M-V_kJ_per_mol": -30.4, "centre": "Si2", "centre's_charge": 2.05, "centre's_neighbours": [{"atoms": "Si2–N5", "group": "N(Si)(Si), which leaves", "length_ang": 1.676, "bond_order": 0.84, "charge": -1.35, "hydrogen_bonds_accepted": 0}, {"atoms": "Si2–F1", "group": "F", "length_ang": 1.588, "bond_order": 0.66, "charge": -0.56, "hydrogen_bonds_accepted": 0, "angle_from_the_leaving_atom": 114}, {"atoms": "Si2–F3", "group": "F", "length_ang": 1.593, "bond_order": 0.65, "charge": -0.56, "hydrogen_bonds_accepted": 0, "angle_from_the_leaving_atom": 116}, {"atoms": "Si2–F4", "group": "F", "length_ang": 1.597, "bond_order": 0.65, "charge": -0.57, "hydrogen_bonds_accepted": 0, "angle_from_the_leaving_atom": 110}]}, {"point": "saddle 1", "what": "Between the two ends of its descents, Si2–F8 forms and H19 moves from F8 to O11.", "unstable_mode_per_cm": "100i", "that_mode_mostly_changes": ["Si2–F8"], "free_energy_at_25_C_kJ_per_mol": {"ωB97M-V": 44.9, "PBE0-D3(BJ)": 53.9, "r²SCAN-D4": 47.1, "LC-ωPBE-D3(BJ)": 50.5, "CCSD(T)": 53.8, "ωB97M-V in C-PCM": 63.2}, "energy_without_thermal_terms_by_ωB97M-V_kJ_per_mol": -25.9, "centre": "Si2", "centre's_charge": 2.03, "centre's_neighbours": [{"atoms": "Si2–N5", "group": "N(Si)(Si), which leaves", "length_ang": 1.686, "bond_order": 0.81, "charge": -1.35, "hydrogen_bonds_accepted": 0}, {"atoms": "Si2–F1", "group": "F", "length_ang": 1.598, "bond_order": 0.65, "charge": -0.57, "hydrogen_bonds_accepted": 0, "angle_from_the_leaving_atom": 120}, {"atoms": "Si2–F3", "group": "F", "length_ang": 1.621, "bond_order": 0.6, "charge": -0.59, "hydrogen_bonds_accepted": 0, "angle_from_the_leaving_atom": 104}, {"atoms": "Si2–F4", "group": "F", "length_ang": 1.594, "bond_order": 0.65, "charge": -0.57, "hydrogen_bonds_accepted": 0, "angle_from_the_leaving_atom": 118}, {"atoms": "Si2–F8", "group": "F", "length_ang": 2.387, "bond_order": 0.14, "charge": -0.58, "hydrogen_bonds_accepted": 2, "angle_from_the_leaving_atom": 82}], "other_changing_bonds": [{"atoms": "F8–H19", "length_ang": 1.374, "bond_order": 0.23}, {"atoms": "O11–H19", "length_ang": 1.056, "bond_order": 0.59}]}, {"point": "intermediate 1", "what": "an adduct", "molecules": "Si₃H₆NF₄⁻ + 2 H₃O⁺ + 2 H₂O", "free_energy_at_25_C_kJ_per_mol": {"ωB97M-V": 28.1, "PBE0-D3(BJ)": 39.2, "r²SCAN-D4": 33.3, "LC-ωPBE-D3(BJ)": 38.4, "CCSD(T)": 35.4, "ωB97M-V in C-PCM": 63.0}, "energy_without_thermal_terms_by_ωB97M-V_kJ_per_mol": -55.6, "centre": "Si2", "centre's_charge": 1.99, "centre's_neighbours": [{"atoms": "Si2–N5", "group": "N(Si)(Si), which leaves", "length_ang": 1.724, "bond_order": 0.77, "charge": -1.33, "hydrogen_bonds_accepted": 0}, {"atoms": "Si2–F1", "group": "F", "length_ang": 1.642, "bond_order": 0.59, "charge": -0.58, "hydrogen_bonds_accepted": 1, "angle_from_the_leaving_atom": 124}, {"atoms": "Si2–F3", "group": "F", "length_ang": 1.657, "bond_order": 0.56, "charge": -0.57, "hydrogen_bonds_accepted": 1, "angle_from_the_leaving_atom": 123}, {"atoms": "Si2–F4", "group": "F", "length_ang": 1.682, "bond_order": 0.52, "charge": -0.62, "hydrogen_bonds_accepted": 0, "angle_from_the_leaving_atom": 94}, {"atoms": "Si2–F8", "group": "F", "length_ang": 1.743, "bond_order": 0.46, "charge": -0.58, "hydrogen_bonds_accepted": 1, "angle_from_the_leaving_atom": 91}]}, {"point": "saddle 2", "what": "Between the two ends of its descents, H22 moves from O9 to N5.", "unstable_mode_per_cm": "1033i", "that_mode_mostly_changes": ["N5–H22", "O9–H22"], "free_energy_at_25_C_kJ_per_mol": {"ωB97M-V": 36.1, "PBE0-D3(BJ)": 40.3, "r²SCAN-D4": 33.8, "LC-ωPBE-D3(BJ)": 39.1, "CCSD(T)": 44.5, "ωB97M-V in C-PCM": 58.3}, "energy_without_thermal_terms_by_ωB97M-V_kJ_per_mol": -37.8, "centre": "Si2", "centre's_charge": 2.02, "centre's_neighbours": [{"atoms": "Si2–N5", "group": "N(Si)(Si), which leaves", "length_ang": 1.801, "bond_order": 0.62, "charge": -1.22, "hydrogen_bonds_accepted": 1}, {"atoms": "Si2–F1", "group": "F", "length_ang": 1.622, "bond_order": 0.62, "charge": -0.58, "hydrogen_bonds_accepted": 0, "angle_from_the_leaving_atom": 121}, {"atoms": "Si2–F3", "group": "F", "length_ang": 1.726, "bond_order": 0.47, "charge": -0.59, "hydrogen_bonds_accepted": 1, "angle_from_the_leaving_atom": 89}, {"atoms": "Si2–F4", "group": "F", "length_ang": 1.627, "bond_order": 0.62, "charge": -0.58, "hydrogen_bonds_accepted": 0, "angle_from_the_leaving_atom": 119}, {"atoms": "Si2–F8", "group": "F", "length_ang": 1.675, "bond_order": 0.53, "charge": -0.61, "hydrogen_bonds_accepted": 0, "angle_from_the_leaving_atom": 92}], "other_changing_bonds": [{"atoms": "N5–H22", "length_ang": 1.299, "bond_order": 0.42}, {"atoms": "O9–H22", "length_ang": 1.237, "bond_order": 0.4}]}, {"point": "intermediate 2", "what": "an adduct", "molecules": "Si₃H₇NF₄ + H₃O⁺ + 3 H₂O", "free_energy_at_25_C_kJ_per_mol": {"ωB97M-V": -1.0, "PBE0-D3(BJ)": 7.3, "r²SCAN-D4": 4.1, "LC-ωPBE-D3(BJ)": 2.4, "CCSD(T)": 0.5, "ωB97M-V in C-PCM": 4.5}, "energy_without_thermal_terms_by_ωB97M-V_kJ_per_mol": -69.8, "centre": "Si2", "centre's_charge": 2.05, "centre's_neighbours": [{"atoms": "Si2–N5", "group": "NH(Si)(Si), which leaves", "length_ang": 1.948, "bond_order": 0.47, "charge": -1.11, "hydrogen_bonds_accepted": 0}, {"atoms": "Si2–F1", "group": "F", "length_ang": 1.625, "bond_order": 0.6, "charge": -0.57, "hydrogen_bonds_accepted": 1, "angle_from_the_leaving_atom": 88}, {"atoms": "Si2–F3", "group": "F", "length_ang": 1.649, "bond_order": 0.59, "charge": -0.61, "hydrogen_bonds_accepted": 0, "angle_from_the_leaving_atom": 179}, {"atoms": "Si2–F4", "group": "F", "length_ang": 1.621, "bond_order": 0.61, "charge": -0.58, "hydrogen_bonds_accepted": 0, "angle_from_the_leaving_atom": 88}, {"atoms": "Si2–F8", "group": "F", "length_ang": 1.629, "bond_order": 0.59, "charge": -0.57, "hydrogen_bonds_accepted": 1, "angle_from_the_leaving_atom": 88}]}, {"point": "saddle 3", "what": "Between the two ends of its descents, Si2–N5 breaks.", "unstable_mode_per_cm": "110i", "that_mode_mostly_changes": ["Si2–N5"], "free_energy_at_25_C_kJ_per_mol": {"ωB97M-V": 8.3, "PBE0-D3(BJ)": 20.6, "r²SCAN-D4": 12.3, "LC-ωPBE-D3(BJ)": 20.2, "CCSD(T)": 7.8, "ωB97M-V in C-PCM": 10.8}, "energy_without_thermal_terms_by_ωB97M-V_kJ_per_mol": -48.6, "centre": "Si2", "centre's_charge": 2.14, "centre's_neighbours": [{"atoms": "Si2–N5", "group": "NH(Si)(Si), which leaves", "length_ang": 2.689, "bond_order": 0.12, "charge": -1.17, "hydrogen_bonds_accepted": 0}, {"atoms": "Si2–F1", "group": "F", "length_ang": 1.576, "bond_order": 0.67, "charge": -0.55, "hydrogen_bonds_accepted": 0, "angle_from_the_leaving_atom": 77}, {"atoms": "Si2–F3", "group": "F", "length_ang": 1.579, "bond_order": 0.66, "charge": -0.55, "hydrogen_bonds_accepted": 0, "angle_from_the_leaving_atom": 77}, {"atoms": "Si2–F4", "group": "F", "length_ang": 1.583, "bond_order": 0.66, "charge": -0.55, "hydrogen_bonds_accepted": 0, "angle_from_the_leaving_atom": 77}, {"atoms": "Si2–F8", "group": "F", "length_ang": 1.593, "bond_order": 0.65, "charge": -0.57, "hydrogen_bonds_accepted": 0, "angle_from_the_leaving_atom": 178}], "other_imaginary_modes_counted_as_real_per_cm": ["21i"]}, {"point": "the products' complex", "molecules": "SiHOF₄⁻ + Si₂H₈N⁺ + H₃O⁺ + 2 H₂O", "free_energy_at_25_C_kJ_per_mol": {"ωB97M-V": -37.8, "PBE0-D3(BJ)": -30.3, "r²SCAN-D4": -34.5, "LC-ωPBE-D3(BJ)": -34.1, "CCSD(T)": -36.4, "ωB97M-V in C-PCM": -33.5}, "energy_without_thermal_terms_by_ωB97M-V_kJ_per_mol": -108.1, "centre": "Si2", "centre's_charge": 2.06, "centre's_neighbours": [{"atoms": "Si2–N5", "group": "NH₂(Si)(Si), which leaves", "length_ang": 3.925, "bond_order": 0, "charge": -0.94, "hydrogen_bonds_accepted": 0}, {"atoms": "Si2–F1", "group": "F", "length_ang": 1.626, "bond_order": 0.61, "charge": -0.59, "hydrogen_bonds_accepted": 0}, {"atoms": "Si2–F3", "group": "F", "length_ang": 1.631, "bond_order": 0.6, "charge": -0.59, "hydrogen_bonds_accepted": 0}, {"atoms": "Si2–F4", "group": "F", "length_ang": 1.722, "bond_order": 0.47, "charge": -0.6, "hydrogen_bonds_accepted": 2}, {"atoms": "Si2–F8", "group": "F", "length_ang": 1.676, "bond_order": 0.54, "charge": -0.64, "hydrogen_bonds_accepted": 0}, {"atoms": "Si2–O12", "group": "OH", "length_ang": 1.67, "bond_order": 0.68, "charge": -0.86, "hydrogen_bonds_accepted": 1}], "imaginary_modes_counted_as_real_per_cm": ["9i"]}], "barrier": {"at_25_C_kJ_per_mol": {"ωB97M-V": 44.9, "PBE0-D3(BJ)": 53.9, "r²SCAN-D4": 47.1, "LC-ωPBE-D3(BJ)": 50.5, "CCSD(T)": 53.8, "ωB97M-V in C-PCM": 63.2}, "range_over_the_methods_kJ_per_mol": 18.3, "that_range_as_percent_of_ωB97M-V's_barrier": 41, "by_ωB97M-V_it_runs": "from the separate reactants to saddle 1", "its_parts_by_ωB97M-V_kJ_per_mol": {"energy_in_a_vacuum": 38.5, "the_continuum": -64.4, "zero_point_energy": 14.5, "thermal_enthalpy": 0.5, "minus_T_times_entropy": 55.7}, "the_same_rise_by_the_structures'_B3LYP-D4_kJ_per_mol": 50.6}, "rates": [{"celsius": 25, "barrier_by_ωB97M-V_kJ_per_mol": 44.9, "log10_of_the_rate_per_second_with_1_mol_per_L_of_etchant_with_its_parts_together": {"ωB97M-V": 4.9, "PBE0-D3(BJ)": 3.3, "r²SCAN-D4": 4.5, "LC-ωPBE-D3(BJ)": 3.9, "CCSD(T)": 3.4, "ωB97M-V in C-PCM": 1.7}}, {"celsius": 80, "barrier_by_ωB97M-V_kJ_per_mol": 55.5, "log10_of_the_rate_per_second_with_1_mol_per_L_of_etchant_with_its_parts_together": {"ωB97M-V": 4.7, "PBE0-D3(BJ)": 3.3, "r²SCAN-D4": 4.3, "LC-ωPBE-D3(BJ)": 3.8, "CCSD(T)": 3.3, "ωB97M-V in C-PCM": 1.9}}], "another_path": {"mechanism": "associative: the centre takes a new group, and the bond breaks afterwards", "points": ["the reactants' complex", "saddle 1", "intermediate 1", "saddle 2", "intermediate 2", {"point": "saddle 4", "what": "Between the two ends of its descents, Si2–O9 forms.", "unstable_mode_per_cm": "56i", "that_mode_mostly_changes": ["Si2–O9"], "free_energy_at_25_C_kJ_per_mol": {"ωB97M-V": 8.0, "PBE0-D3(BJ)": 19.8, "r²SCAN-D4": 15.2, "LC-ωPBE-D3(BJ)": 12.7, "CCSD(T)": 13.0, "ωB97M-V in C-PCM": 12.5}, "energy_without_thermal_terms_by_ωB97M-V_kJ_per_mol": -61.1, "centre": "Si2", "centre's_charge": 2.04, "centre's_neighbours": [{"atoms": "Si2–N5", "group": "NH(Si)(Si), which leaves", "length_ang": 1.968, "bond_order": 0.46, "charge": -1.1, "hydrogen_bonds_accepted": 0}, {"atoms": "Si2–F1", "group": "F", "length_ang": 1.626, "bond_order": 0.6, "charge": -0.59, "hydrogen_bonds_accepted": 0, "angle_from_the_leaving_atom": 86}, {"atoms": "Si2–F3", "group": "F", "length_ang": 1.63, "bond_order": 0.59, "charge": -0.58, "hydrogen_bonds_accepted": 0, "angle_from_the_leaving_atom": 87}, {"atoms": "Si2–F4", "group": "F", "length_ang": 1.65, "bond_order": 0.59, "charge": -0.61, "hydrogen_bonds_accepted": 0, "angle_from_the_leaving_atom": 175}, {"atoms": "Si2–F8", "group": "F", "length_ang": 1.622, "bond_order": 0.59, "charge": -0.58, "hydrogen_bonds_accepted": 0, "angle_from_the_leaving_atom": 90}, {"atoms": "Si2–O9", "group": "OH₂", "length_ang": 2.996, "bond_order": 0.05, "charge": -0.7, "hydrogen_bonds_accepted": 1, "angle_from_the_leaving_atom": 95}]}, {"point": "intermediate 3", "what": "an adduct", "molecules": "Si₃H₉NOF₄ + H₃O⁺ + 2 H₂O", "free_energy_at_25_C_kJ_per_mol": {"ωB97M-V": -20.2, "PBE0-D3(BJ)": -4.2, "r²SCAN-D4": -15.0, "LC-ωPBE-D3(BJ)": -16.0, "CCSD(T)": -10.8, "ωB97M-V in C-PCM": -6.9}, "energy_without_thermal_terms_by_ωB97M-V_kJ_per_mol": -102.1, "centre": "Si2", "centre's_charge": 1.97, "centre's_neighbours": [{"atoms": "Si2–N5", "group": "NH(Si)(Si), which leaves", "length_ang": 1.982, "bond_order": 0.43, "charge": -1.09, "hydrogen_bonds_accepted": 0}, {"atoms": "Si2–F1", "group": "F", "length_ang": 1.667, "bond_order": 0.53, "charge": -0.63, "hydrogen_bonds_accepted": 0, "angle_from_the_leaving_atom": 88}, {"atoms": "Si2–F3", "group": "F", "length_ang": 1.674, "bond_order": 0.51, "charge": -0.61, "hydrogen_bonds_accepted": 0, "angle_from_the_leaving_atom": 88}, {"atoms": "Si2–F4", "group": "F", "length_ang": 1.668, "bond_order": 0.54, "charge": -0.61, "hydrogen_bonds_accepted": 0, "angle_from_the_leaving_atom": 90}, {"atoms": "Si2–F8", "group": "F", "length_ang": 1.691, "bond_order": 0.52, "charge": -0.59, "hydrogen_bonds_accepted": 1, "angle_from_the_leaving_atom": 177}, {"atoms": "Si2–O9", "group": "OH₂", "length_ang": 1.875, "bond_order": 0.41, "charge": -0.69, "hydrogen_bonds_accepted": 0, "angle_from_the_leaving_atom": 87}]}, {"point": "saddle 5", "what": "Between the two ends of its descents, Si2–N5 breaks.", "unstable_mode_per_cm": "44i", "that_mode_mostly_changes": ["Si2–N5"], "free_energy_at_25_C_kJ_per_mol": {"ωB97M-V": 6.0, "PBE0-D3(BJ)": 17.9, "r²SCAN-D4": 9.8, "LC-ωPBE-D3(BJ)": 12.3, "CCSD(T)": 12.6, "ωB97M-V in C-PCM": 33.8}, "energy_without_thermal_terms_by_ωB97M-V_kJ_per_mol": -67.6, "centre": "Si2", "centre's_charge": 2.08, "centre's_neighbours": [{"atoms": "Si2–N5", "group": "NH(Si)(Si), which leaves", "length_ang": 3.369, "bond_order": 0, "charge": -1.18, "hydrogen_bonds_accepted": 0}, {"atoms": "Si2–F1", "group": "F", "length_ang": 1.657, "bond_order": 0.55, "charge": -0.62, "hydrogen_bonds_accepted": 0, "angle_from_the_leaving_atom": 78}, {"atoms": "Si2–F3", "group": "F", "length_ang": 1.617, "bond_order": 0.61, "charge": -0.59, "hydrogen_bonds_accepted": 0, "angle_from_the_leaving_atom": 173}, {"atoms": "Si2–F4", "group": "F", "length_ang": 1.66, "bond_order": 0.55, "charge": -0.63, "hydrogen_bonds_accepted": 0, "angle_from_the_leaving_atom": 91}, {"atoms": "Si2–F8", "group": "F", "length_ang": 1.631, "bond_order": 0.61, "charge": -0.59, "hydrogen_bonds_accepted": 0, "angle_from_the_leaving_atom": 67}, {"atoms": "Si2–O9", "group": "OH₂", "length_ang": 1.748, "bond_order": 0.52, "charge": -0.69, "hydrogen_bonds_accepted": 0, "angle_from_the_leaving_atom": 74}]}, "the products' complex"], "barrier_at_25_C_kJ_per_mol": {"ωB97M-V": 44.9, "PBE0-D3(BJ)": 53.9, "r²SCAN-D4": 47.1, "LC-ωPBE-D3(BJ)": 50.5, "CCSD(T)": 53.8, "ωB97M-V in C-PCM": 63.2}}, "ways_into_side_wells": [{"from": "the reactants' complex", "to": "an adduct", "point": "held point 1", "what": "No lower saddle was found for this part, in which Si2–O11 forms. In its place this is the structure relaxed with Si2–O11 held apart, from which DFT falls to the bonded side when it's let go.", "force_left_on_that_bond_eV_per_ang": 0.08, "free_energy_at_25_C_kJ_per_mol": {"ωB97M-V": 56.7, "PBE0-D3(BJ)": 61.7, "r²SCAN-D4": 62.5, "LC-ωPBE-D3(BJ)": 59.4, "CCSD(T)": 59.7, "ωB97M-V in C-PCM": 71.1}, "energy_without_thermal_terms_by_ωB97M-V_kJ_per_mol": -2.6, "centre": "Si2", "centre's_charge": 2.06, "centre's_neighbours": [{"atoms": "Si2–N5", "group": "N(Si)(Si), which leaves", "length_ang": 1.673, "bond_order": 0.85, "charge": -1.35, "hydrogen_bonds_accepted": 0}, {"atoms": "Si2–F1", "group": "F", "length_ang": 1.594, "bond_order": 0.65, "charge": -0.56, "hydrogen_bonds_accepted": 0, "angle_from_the_leaving_atom": 111}, {"atoms": "Si2–F3", "group": "F", "length_ang": 1.601, "bond_order": 0.63, "charge": -0.56, "hydrogen_bonds_accepted": 1, "angle_from_the_leaving_atom": 115}, {"atoms": "Si2–F4", "group": "F", "length_ang": 1.586, "bond_order": 0.67, "charge": -0.56, "hydrogen_bonds_accepted": 0, "angle_from_the_leaving_atom": 114}, {"atoms": "Si2–O11", "group": "OH₂", "length_ang": 3.367, "bond_order": 0, "charge": -0.81, "hydrogen_bonds_accepted": 0, "angle_from_the_leaving_atom": 81}], "other_imaginary_modes_counted_as_real_per_cm": ["19i"]}, {"from": "an adduct", "to": "an adduct", "point": "saddle 6", "what": "Between the two ends of its descents, H20 moves from O11 to N5 and H21 moves from O9 to O12.", "unstable_mode_per_cm": "908i", "that_mode_mostly_changes": ["N5–H20", "O11–H20"], "free_energy_at_25_C_kJ_per_mol": {"ωB97M-V": 67.4, "PBE0-D3(BJ)": 68.8, "r²SCAN-D4": 63.3, "LC-ωPBE-D3(BJ)": 64.8, "CCSD(T)": 76.5, "ωB97M-V in C-PCM": 81.0}, "energy_without_thermal_terms_by_ωB97M-V_kJ_per_mol": 5.1, "centre": "Si2", "centre's_charge": 1.99, "centre's_neighbours": [{"atoms": "Si2–N5", "group": "N(Si)(Si), which leaves", "length_ang": 1.793, "bond_order": 0.63, "charge": -1.24, "hydrogen_bonds_accepted": 1}, {"atoms": "Si2–F1", "group": "F", "length_ang": 1.676, "bond_order": 0.52, "charge": -0.61, "hydrogen_bonds_accepted": 0, "angle_from_the_leaving_atom": 93}, {"atoms": "Si2–F3", "group": "F", "length_ang": 1.677, "bond_order": 0.52, "charge": -0.62, "hydrogen_bonds_accepted": 0, "angle_from_the_leaving_atom": 91}, {"atoms": "Si2–F4", "group": "F", "length_ang": 1.624, "bond_order": 0.63, "charge": -0.58, "hydrogen_bonds_accepted": 0, "angle_from_the_leaving_atom": 120}, {"atoms": "Si2–O9", "group": "OH₂", "length_ang": 1.725, "bond_order": 0.57, "charge": -0.71, "hydrogen_bonds_accepted": 0, "angle_from_the_leaving_atom": 117}], "other_changing_bonds": [{"atoms": "N5–H20", "length_ang": 1.365, "bond_order": 0.36}, {"atoms": "O9–H21", "length_ang": 1.067, "bond_order": 0.57}, {"atoms": "O11–H20", "length_ang": 1.181, "bond_order": 0.46}, {"atoms": "O12–H21", "length_ang": 1.415, "bond_order": 0.25}], "other_imaginary_modes_counted_as_real_per_cm": ["8i"]}, {"from": "an adduct", "to": "an adduct", "point": "saddle 7", "what": "Between the two ends of its descents, Si2–O9 forms, H19 moves from F8 to O12, H23 moves from O10 to F8 and H27 moves from O9 to O10.", "unstable_mode_per_cm": "220i", "that_mode_mostly_changes": ["O10–H27", "O9–H27"], "free_energy_at_25_C_kJ_per_mol": {"ωB97M-V": 48.3, "PBE0-D3(BJ)": 58.0, "r²SCAN-D4": 49.8, "LC-ωPBE-D3(BJ)": 50.3, "CCSD(T)": 59.7, "ωB97M-V in C-PCM": 55.3}, "energy_without_thermal_terms_by_ωB97M-V_kJ_per_mol": -19.4, "centre": "Si2", "centre's_charge": 1.98, "centre's_neighbours": [{"atoms": "Si2–N5", "group": "NH(Si)(Si), which leaves", "length_ang": 1.951, "bond_order": 0.49, "charge": -1.08, "hydrogen_bonds_accepted": 0}, {"atoms": "Si2–F1", "group": "F", "length_ang": 1.621, "bond_order": 0.59, "charge": -0.59, "hydrogen_bonds_accepted": 0, "angle_from_the_leaving_atom": 93}, {"atoms": "Si2–F3", "group": "F", "length_ang": 1.643, "bond_order": 0.58, "charge": -0.6, "hydrogen_bonds_accepted": 0, "angle_from_the_leaving_atom": 86}, {"atoms": "Si2–F4", "group": "F", "length_ang": 1.645, "bond_order": 0.56, "charge": -0.58, "hydrogen_bonds_accepted": 0, "angle_from_the_leaving_atom": 86}, {"atoms": "Si2–O9", "group": "OH₃", "length_ang": 2.795, "bond_order": 0.07, "charge": -0.6, "hydrogen_bonds_accepted": 0, "angle_from_the_leaving_atom": 83}, {"atoms": "Si2–O12", "group": "OH", "length_ang": 1.705, "bond_order": 0.64, "charge": -0.82, "hydrogen_bonds_accepted": 1, "angle_from_the_leaving_atom": 165}], "other_changing_bonds": [{"atoms": "F8–H19", "length_ang": 1.014, "bond_order": 0.55}, {"atoms": "O9–H27", "length_ang": 1.154, "bond_order": 0.47}, {"atoms": "O10–H27", "length_ang": 1.269, "bond_order": 0.36}, {"atoms": "O12–H19", "length_ang": 1.408, "bond_order": 0.25}]}], "net_reaction": {"about": "That bond's reaction with the neutral reagent, between separate molecules in the continuum with no explicit water, each at 1 mol/L but for water, which is pure. Against eight measured equilibria, ωB97M-V's net reactions are 28 kJ/mol (109%) too favourable for the four in which HF replaces a borate's OH, and 6 (47%) off on average for the rest. Against the NBS tables (Wagman et al., J. Phys. Chem. Ref. Data 11, Suppl. 2, 1982), ωB97M-V in SMD hydrates a lone HF 14 kJ/mol (43%) too weakly, and a water 4 kJ/mol (16%) too strongly, which by itself makes the side with HF too high.", "smiles": "F + F[Si](F)(F)N([SiH3])[SiH3] >> F[Si](F)(F)F + [SiH3]N[SiH3]", "free_energy_at_25_C_kJ_per_mol": {"ωB97M-V": -50.0, "PBE0-D3(BJ)": -47.3, "r²SCAN-D4": -57.0, "LC-ωPBE-D3(BJ)": -43.2, "CCSD(T)": -53.4, "ωB97M-V in C-PCM": -51.4}, "energy_without_thermal_terms_by_ωB97M-V_kJ_per_mol": -40.1}, "other_saddles_or_held_points": {"about": "These are the structures' own B3LYP-D4 energies, with no thermal terms, above the reactants' complex. None is on the paths above.", "list": [{"between": ["an adduct", "an adduct"], "is_a_saddle": true, "energy_kJ_per_mol": 5.3, "changing_bonds_ang": ["O–H 1.16", "O–H 1.26"]}, {"between": ["intermediate 3", "an adduct"], "is_a_saddle": true, "energy_kJ_per_mol": 12.5, "changing_bonds_ang": ["Si–F 2.71", "F–H 0.98", "O–H 1.51", "O–H 1.51", "O–H 1.03"]}, {"between": ["intermediate 3", "an adduct"], "is_a_saddle": true, "energy_kJ_per_mol": 21.9, "changing_bonds_ang": ["Si–F 2.97", "F–H 1.00", "O–H 1.46"]}]}, "starts_in_the_search": 9433, "series": ["Si–N(SiH₃)₂, with NH₂ or F on the centre, in which what changes is the number of F groups on the centre", "SiF₃ bound to N, in which what changes is the group that leaves", "SiF₃ bound to SiH₃ through a bridge, in which what changes is the bridge", "SiF₃–N(SiH₃)₂ with each etchant"], "structures_ang": {"the separate cluster": ["F -1.927 -1.935 0.408", "Si -1.650 -0.385 0.175", "F -2.467 0.034 -1.125", "F -2.358 0.335 1.406", "N -0.030 0.000 -0.006", "Si 1.137 -0.373 1.275", "Si 0.601 0.782 -1.466", "H 1.771 0.876 1.752", "H 2.174 -1.291 0.753", "H 0.373 -1.018 2.368", "H 2.046 0.982 -1.212", "H 0.401 -0.089 -2.646", "H -0.073 2.082 -1.682"], "the reactants' complex": ["F 0.126 -2.843 0.005", "Si -0.936 -1.703 0.310", "F -0.989 -0.776 -0.983", "F -2.360 -2.427 0.307", "N -0.686 -0.911 1.766", "Si 0.846 -0.830 2.652", "Si -2.044 -0.119 2.594", "F 1.908 -0.547 -0.168", "O -1.199 2.329 0.199", "O 2.008 -1.270 -2.422", "O 0.760 0.977 -3.365", "O 1.020 1.772 -0.889", "H 0.470 -0.884 4.087", "H 1.543 0.449 2.403", "H 1.695 -1.987 2.312", "H -1.531 1.113 3.232", "H -3.081 0.194 1.587", "H -2.602 -1.016 3.632", "H 1.962 -0.927 -1.171", "H -1.401 3.279 0.164", "H -1.947 1.894 -0.243", "H 0.103 1.998 -0.459", "H 1.537 -0.546 -2.908", "H 1.494 -2.081 -2.573", "H 1.217 1.502 -4.043", "H -0.155 0.884 -3.679", "H 0.876 1.553 -1.868", "H 1.367 0.926 -0.478"], "saddle 1": ["F -1.021 -2.051 1.847", "Si -0.077 -2.549 0.658", "F -0.735 -4.010 0.414", "F 1.363 -2.962 1.201", "N -0.170 -1.801 -0.851", "Si 1.021 -0.662 -1.472", "Si -1.482 -2.238 -1.949", "F 0.859 -0.444 1.282", "O 0.951 3.235 1.138", "O -0.895 1.318 1.400", "O 2.566 1.249 1.580", "O -2.522 1.003 -0.535", "H 1.035 -0.874 -2.942", "H 0.652 0.749 -1.227", "H 2.369 -0.957 -0.944", "H -2.699 -2.532 -1.159", "H -1.130 -3.416 -2.776", "H -1.724 -1.078 -2.835", "H 1.893 0.446 1.449", "H -0.335 2.137 1.274", "H 0.966 3.965 1.781", "H 1.023 3.652 0.262", "H -1.545 1.227 0.604", "H -0.232 0.536 1.365", "H 2.032 2.095 1.391", "H 3.273 1.181 0.912", "H -3.307 1.571 -0.472", "H -2.126 1.211 -1.397"], "intermediate 1": ["F -0.019 -1.792 0.671", "Si -0.688 -0.338 1.035", "F -1.429 0.392 -0.255", "F -2.140 -1.096 1.415", "N -0.545 0.420 2.577", "Si 0.850 1.421 2.949", "Si -1.817 0.169 3.764", "F 0.794 0.400 0.491", "O -1.081 -0.370 -2.808", "O 2.046 -0.176 -1.696", "O 0.811 1.284 -3.488", "O 0.534 -2.270 -2.089", "H 0.699 1.885 4.349", "H 0.932 2.622 2.084", "H 2.123 0.667 2.863", "H -1.942 -1.253 4.167", "H -1.454 0.948 4.972", "H -3.132 0.661 3.292", "H 1.639 0.104 -0.823", "H -1.371 -0.040 -1.921", "H -0.423 0.321 -3.161", "H 0.299 -2.559 -1.187", "H 1.689 0.461 -2.397", "H 1.617 -1.070 -1.902", "H 1.136 1.260 -4.405", "H 0.665 2.222 -3.278", "H -0.527 -1.204 -2.613", "H 0.733 -3.069 -2.605"], "saddle 2": ["F -0.924 -0.053 -3.438", "Si 0.052 -0.019 -2.143", "F -1.076 -1.035 -1.321", "F 1.176 -1.182 -1.966", "N -0.161 1.212 -0.846", "Si 0.834 2.721 -0.975", "Si -1.895 1.510 -0.407", "F 1.150 0.944 -2.964", "O 0.888 0.321 1.279", "O -1.039 -1.005 2.699", "O -0.488 -2.578 0.721", "O 2.045 -2.058 0.621", "H 2.262 2.357 -1.011", "H 0.555 3.467 0.272", "H 0.412 3.523 -2.139", "H -2.258 0.651 0.736", "H -1.981 2.937 -0.028", "H -2.747 1.251 -1.582", "H -0.784 -2.035 1.533", "H 1.458 -0.465 1.077", "H 0.530 -2.506 0.700", "H 0.346 0.695 0.232", "H -1.929 -0.614 2.709", "H 0.196 -0.027 1.899", "H -0.879 -1.332 3.600", "H -0.797 -2.070 -0.078", "H 2.711 -2.551 1.127", "H 2.342 -2.056 -0.305"], "intermediate 2": ["F 0.908 1.635 0.369", "Si 0.946 0.470 1.502", "F 0.610 1.553 2.700", "F 2.349 0.038 2.188", "N 1.327 -0.795 0.070", "Si 3.032 -0.691 -0.568", "Si 0.827 -2.516 0.411", "F -0.393 -0.394 1.838", "O -2.420 1.018 -0.971", "O -1.552 3.154 0.155", "O -0.363 -0.073 -2.155", "O -3.103 -0.629 0.870", "H 3.843 -1.630 0.231", "H 3.495 0.702 -0.430", "H 2.970 -1.106 -1.984", "H 1.198 -2.818 1.805", "H -0.620 -2.625 0.157", "H 1.596 -3.357 -0.532", "H -2.332 -0.681 1.461", "H 0.084 0.546 -2.756", "H -1.636 0.595 -1.455", "H -2.086 1.885 -0.534", "H -0.590 3.035 0.239", "H -1.666 3.955 -0.382", "H -2.714 0.374 -0.226", "H -0.595 -0.841 -2.704", "H -3.832 -0.308 1.425", "H 0.715 -0.496 -0.725"], "saddle 3": ["F -1.902 -1.095 0.213", "Si -1.461 -0.932 -1.292", "F -0.537 0.303 -1.625", "F -1.018 -2.281 -1.993", "N 0.834 -1.552 -0.035", "Si 2.180 -0.988 -1.007", "Si 0.740 -3.236 0.447", "F -2.819 -0.604 -2.055", "O 1.047 3.171 -0.708", "O -2.781 1.804 -0.181", "O 0.233 0.254 2.276", "O -0.625 2.390 1.078", "H 2.307 0.476 -0.838", "H 3.458 -1.628 -0.597", "H 1.937 -1.322 -2.430", "H 1.236 -4.045 -0.691", "H -0.657 -3.609 0.766", "H 1.586 -3.509 1.638", "H 0.662 -0.922 0.765", "H 1.610 3.901 -0.405", "H 0.066 2.682 0.381", "H 1.663 2.462 -0.957", "H -3.586 1.897 0.354", "H -2.917 2.387 -0.945", "H 0.978 0.426 2.874", "H -0.453 -0.149 2.833", "H -0.286 1.555 1.549", "H -1.496 2.163 0.587"], "the products' complex": ["F -3.572 -1.535 0.940", "Si -2.385 -0.550 1.453", "F -2.585 1.052 1.226", "F -1.685 -0.632 -0.117", "N 0.373 1.204 -0.719", "Si 0.479 1.361 -2.545", "Si 0.093 2.716 0.288", "F -3.077 -0.455 2.977", "O 1.095 -2.079 0.796", "O -0.098 -2.527 -1.413", "O 2.701 -0.071 0.310", "O -0.947 -1.136 2.067", "H 0.872 0.032 -3.043", "H -0.868 1.771 -2.984", "H 1.498 2.397 -2.794", "H 0.036 2.268 1.689", "H -1.163 3.308 -0.204", "H 1.262 3.570 0.010", "H 1.258 0.755 -0.372", "H 0.319 -1.694 1.334", "H -0.370 0.506 -0.499", "H 1.758 -1.332 0.638", "H -0.412 -3.437 -1.536", "H -0.892 -2.001 -1.196", "H 0.688 -2.331 -0.118", "H 3.108 0.342 1.089", "H 3.431 -0.253 -0.305", "H -0.917 -1.250 3.029"], "saddle 4": ["F -0.096 1.480 2.036", "Si 1.295 0.656 1.860", "F 2.359 0.354 0.663", "F 2.180 1.951 2.370", "N 0.189 -0.789 1.111", "Si -0.733 -1.727 2.376", "Si 1.032 -1.891 -0.068", "F 1.628 -0.263 3.155", "O 0.906 2.487 -0.480", "O -0.973 1.539 -1.940", "O 0.019 0.079 -3.808", "O -2.269 0.111 -0.208", "H -1.892 -2.333 1.691", "H -1.164 -0.798 3.435", "H 0.182 -2.772 2.876", "H 2.268 -2.383 0.564", "H 0.095 -3.016 -0.291", "H 1.258 -1.157 -1.325", "H 0.435 -0.725 -3.455", "H -0.200 1.933 -1.393", "H -0.567 -0.320 0.569", "H 1.768 2.543 -0.922", "H -0.586 0.936 -2.673", "H -1.523 0.969 -1.305", "H 0.714 3.390 -0.179", "H -0.653 -0.238 -4.434", "H -2.892 0.624 0.333", "H -2.780 -0.637 -0.556"], "intermediate 3": ["F 2.648 0.913 0.326", "Si 1.022 0.830 -0.029", "F -0.595 0.511 -0.325", "F 1.059 2.129 -1.076", "N 1.477 -0.375 -1.536", "Si 0.081 -1.376 -2.142", "Si 2.378 0.456 -2.884", "F 0.629 1.790 1.305", "O 0.999 -0.703 1.050", "O -3.073 0.161 1.955", "O -1.861 2.294 2.173", "O -1.284 -1.739 1.842", "H -0.869 -0.483 -2.825", "H 0.674 -2.315 -3.123", "H -0.505 -2.129 -1.021", "H 3.415 1.341 -2.332", "H 1.381 1.166 -3.707", "H 3.000 -0.631 -3.673", "H -0.947 2.155 1.829", "H 0.129 -1.079 1.390", "H 2.145 -1.046 -1.128", "H 1.669 -0.759 1.752", "H -3.636 0.029 2.739", "H -2.396 -0.595 1.930", "H -2.548 1.110 2.052", "H -2.256 2.979 1.608", "H -1.208 -2.233 2.678", "H -1.527 -2.401 1.171"], "saddle 5": ["F 1.993 0.489 1.789", "Si 0.755 1.590 1.796", "F 1.698 2.894 1.956", "F -0.665 2.434 1.630", "N -0.905 -1.340 1.694", "Si 0.397 -2.456 1.944", "Si -1.956 -1.235 0.321", "F 0.278 1.069 3.266", "O 0.559 1.190 0.106", "O -0.049 0.167 -3.159", "O 1.785 -0.473 -1.460", "O -1.119 2.008 -1.704", "H 1.157 -2.058 3.150", "H -0.067 -3.859 2.138", "H 1.274 -2.455 0.746", "H -1.164 -1.607 -0.875", "H -3.126 -2.153 0.402", "H -2.479 0.146 0.182", "H 1.772 -1.393 -1.141", "H 1.135 0.536 -0.406", "H -1.270 -0.922 2.553", "H -0.133 1.601 -0.503", "H 0.321 0.519 -3.990", "H 0.723 -0.142 -2.561", "H -0.523 0.929 -2.664", "H 2.707 -0.283 -1.706", "H -1.037 2.926 -2.016", "H -2.059 1.876 -1.489"], "held point 1": ["F 0.370 -1.475 -3.069", "Si -0.141 -0.249 -2.187", "F -1.275 -0.908 -1.267", "F -0.895 0.727 -3.184", "N 1.118 0.467 -1.350", "Si 1.306 2.207 -1.065", "Si 2.442 -0.523 -0.698", "F 0.835 -1.953 2.224", "O -2.300 0.340 1.543", "O -0.758 -2.970 0.760", "O -1.866 2.168 -0.599", "O -0.005 0.420 2.565", "H 0.584 2.977 -2.094", "H 2.765 2.462 -1.164", "H 0.867 2.563 0.303", "H 2.786 0.013 0.638", "H 3.625 -0.440 -1.585", "H 1.966 -1.920 -0.609", "H 0.160 -2.408 1.569", "H -2.494 -0.559 1.224", "H -3.000 0.549 2.184", "H 0.399 -0.500 2.436", "H -1.043 -2.331 0.081", "H -0.372 -3.716 0.270", "H -2.559 2.042 -1.265", "H -2.098 1.543 0.116", "H -0.964 0.405 2.139", "H 0.543 1.068 2.084"], "saddle 6": ["F -1.404 -0.710 -1.620", "Si -0.246 0.499 -1.534", "F 1.020 1.599 -1.497", "F -0.708 1.058 -2.987", "N -0.944 1.189 -0.034", "Si -0.800 2.988 0.076", "Si -2.510 0.497 0.539", "F 0.536 -2.273 1.837", "O 0.938 -0.743 -1.358", "O 0.278 -3.131 -0.467", "O 0.742 0.363 1.685", "O 3.142 -0.292 -0.311", "H -0.919 3.585 -1.268", "H -1.926 3.443 0.920", "H 0.484 3.330 0.718", "H -2.325 -0.931 0.853", "H -3.572 0.723 -0.462", "H -2.836 1.226 1.785", "H 0.419 -2.659 0.929", "H -0.058 0.755 0.908", "H 1.904 -0.550 -0.946", "H 0.654 -1.681 -1.136", "H 0.882 -3.862 -0.689", "H -0.619 -3.449 -0.670", "H 0.668 -0.624 1.784", "H 0.592 0.758 2.563", "H 2.939 -0.004 0.596", "H 3.669 -1.103 -0.213"], "saddle 7": ["F 1.958 1.780 -1.161", "Si 1.318 0.481 -0.431", "F 1.439 -0.720 -1.546", "F 0.731 1.070 0.988", "N -0.461 0.803 -1.163", "Si -1.536 1.890 -0.158", "Si -0.464 1.334 -2.914", "F 2.817 -0.360 2.836", "O 0.060 -1.715 0.757", "O 0.385 -1.448 3.140", "O -2.257 -1.499 -0.354", "O 2.659 -0.126 0.431", "H -1.945 1.178 1.062", "H -2.711 2.150 -1.021", "H -0.806 3.145 0.090", "H 0.705 0.779 -3.614", "H -0.438 2.810 -2.879", "H -1.730 0.835 -3.488", "H 2.771 -0.247 1.829", "H -0.900 -1.740 0.423", "H 0.489 -2.544 0.481", "H -0.951 -0.110 -1.149", "H 1.272 -1.012 3.194", "H -0.252 -0.823 3.527", "H -2.510 -2.226 -0.947", "H -3.034 -1.339 0.207", "H 0.157 -1.595 1.901", "H 3.232 -0.751 -0.040"]}, "run_times": ["search by a learned potential (OrbMol-v2) plus a model of solvation (28 atoms): 690 s on 32 vCPUs (Intel Xeon).", "convergence of saddles, with the descents to their ends, by B3LYP-D4 in C-PCM water, in PySCF, 11 runs (28 atoms): 463 to 1,566 s each on 8 vCPUs (AMD EPYC).", "relaxation of the lowest candidates by B3LYP-D4 in C-PCM water, in PySCF, 6 runs (28 atoms): 47 to 613 s each on 8 vCPUs (AMD EPYC).", "vibrations by B3LYP-D4 in C-PCM water, in PySCF, 13 runs (28 atoms): 502 to 835 s each on 32 vCPUs (AMD EPYC, Intel Xeon).", "def2-TZVPD single points in PySCF, in four functionals in SMD water, and in ωB97M-V also in C-PCM and a vacuum, 14 runs (28 atoms): 542 to 879 s each on 8 vCPUs (AMD EPYC, Intel Xeon).", "search by a learned potential (OrbMol-v2) plus a model of solvation, 3 runs (13 to 15 atoms): 105 to 392 s each on 16 vCPUs (AMD EPYC, Intel Xeon).", "relaxation of the lowest candidates by B3LYP-D4 in C-PCM water, in PySCF, 9 runs (2 to 15 atoms): 12 to 225 s each on 4 vCPUs (AMD EPYC, Intel Xeon).", "vibrations by B3LYP-D4 in C-PCM water, in PySCF (13 atoms): 154 s on 16 vCPUs (Intel Xeon).", "vibrations by B3LYP-D4 in C-PCM water, in PySCF, 4 runs (2 to 15 atoms): 7 to 311 s each on 4 vCPUs (AMD EPYC).", "search by a learned potential (OrbMol-v2) plus a model of solvation, 3 runs (2 to 10 atoms): 11 to 133 s each on 4 vCPUs (AMD EPYC, Intel Xeon).", "def2-TZVPD single points in PySCF, in four functionals in SMD water, and in ωB97M-V also in C-PCM and a vacuum, 5 runs (2 to 15 atoms): 11 to 190 s each on 4 vCPUs (AMD EPYC, Intel Xeon)."]}